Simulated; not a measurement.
{"formula": "Cr3Nb(PO4)6", "space_group": "R3", "property": "Bader charges", "method": {"name": "r²SCAN+U (U = 1 eV on Cr), with Bader's analysis of the density", "program": "our DFT code", "known_error": "In our tests on over 100 crystals, our DFT code's and VASP's mean charges of an element differed by 0.01 e in the median, and by about 0.3 e at most, in perchlorates, where our DFT code's match a calculation with all the electrons."}, "notes": ["Sites are numbered by element in the order of the structure's list, and are given only where an element's atoms differ by 0.05 e or more.", "A Bader charge is not an oxidation state: in a salt it's usually smaller, and in an alloy it also counts how the atoms share the space.", "Our own script averages the atoms' charges, and gives any maximum of the density on a bond between two like atoms of a non-metal or metalloid to those atoms.", "The remaining notes are on the crystal's structure and ground state.", "r²SCAN+U can choose the wrong magnetic order, or give one to a crystal that really has none."], "caution": "The crystal's structure or ground state is in some doubt; see the notes after the results.", "structure": {"cell": {"a": 8.313, "c": 21.747}, "sites": [["Cr", "3a", 0, 0, 0], ["Cr", "3a", 0, 0, 0.2137], ["Cr", "3a", 0, 0, 0.5041], ["Nb", "3a", 0, 0, 0.721], ["P", "9b", 0.0061, 0.2879, 0.6067], ["P", "9b", 0.011, 0.7287, 0.1105], ["O", "9b", -0.0135, 0.7996, 0.7703], ["O", "9b", 0.018, 0.8232, 0.0494], ["O", "9b", 0.0641, 0.2142, 0.2612], ["O", "9b", 0.0753, 0.2112, 0.5558], ["O", "9b", 0.1479, 0.4716, 0.3338], ["O", "9b", 0.1546, 0.4919, 0.6144], ["O", "9b", 0.1928, 0.7322, 0.8292], ["O", "9b", 0.2028, 0.7545, 0.123]], "relaxed_in": "r²SCAN+U (U = 1 eV on Cr)", "starting_structure": "a calculated one from the Alexandria database"}, "values": {"mean_charges_e": {"Cr": 2.25, "Nb": 3.04, "P": 3.91, "O": -1.39}, "charges_of_unlike_sites_e": {"O1": -1.4, "O2": -1.39, "O3": -1.37, "O4": -1.39, "O5": -1.43, "O6": -1.32, "O7": -1.39, "O8": -1.39}, "mean_basin_volumes_Å3": {"Cr": 6.6, "Nb": 8.7, "P": 2.8, "O": 15.5}}, "ground_state": {"method": "r²SCAN+U", "program": "our DFT code", "energy_above_hull_meV_per_atom": 55, "magnetic_order": "ferromagnetic"}, "notes_on_the_results": {"notes": ["The basins leave out 4% of the cell, where the density is under 0.001 electrons per bohr³.", "The remaining notes are on the crystal's structure and ground state.", "The Cr ions lie on a symmetry axis and, by a rough count from the net moment, may have their d level partly filled, and no run started from a Jahn–Teller distortion that alternates from ion to ion. So r²SCAN+U could have missed a gap that needs such a distortion, or an order of the orbitals or charges.", "In our tests on oxides of tetravalent or pentavalent Cr, so narrow a gap in r²SCAN with a U was typically a quarter of HSE06's. So it may be several times too narrow, though the only one that we could set against measurement was too wide."]}, "run_times": {"this_property": ["Our DFT code, r²SCAN+U single point with Bader charges (34 atoms, 6×6×6 k-mesh, spin-polarised): 2.3 min on 16 vCPUs (AMD EPYC)."]}}